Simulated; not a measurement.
{"property": "migration barrier, by several methods", "host": "SiC", "host_structure": "3C", "defect": "interstitial Ag", "charge": 1, "unpaired_electrons": 0, "definition": "The highest point of the lowest path that was found on which the guest can travel without end in at least one direction, counted from the defect's lowest form (a form is a relaxed local minimum), at a fixed charge and spin. As for diffusion in equilibrium, the path needn't pass through that form, though a guest that starts there has to get out of it first. The guest may take a host atom's site while that atom stays beside it (within 3.3 Å for the lowest form, unless the path has a lower one, and about 4.7 Å on the way, or 0.3 Å more in the larger cell). It leaves out the energy to form the defect, and any trapping at others. That path is r²SCAN's, for travel in all three dimensions. A rough first look in r²SCAN tried the charges +2, +1 and 0. This one was taken as the lowest of those over part of the gap. It needn't be the stable one at a given Fermi level.", "in_every_method": "The structures are r²SCAN's, in fixed supercells on the host's r²SCAN lattice, and the other methods' values are at those. A method shares the doubts of those that it builds on. There is no zero-point, thermal or spin–orbit term, and the two functionals have no added dispersion term. The values are for supercells with no spin polarisation, and a state with opposite moments on two parts of the defect can be lower. A charged cell has a uniform background, and no correction, which would nearly cancel in a barrier.", "check_against_measurements": "Only the two functionals were set against measurements of anything like this defect. The search can miss a lower form or path, which no later method would mend, and a measured barrier can include trapping or be along a harder direction.", "methods": [{"method": "r²SCAN", "program": "dft", "how": "Plane-wave PAW DFT, on the host's r²SCAN lattice, with the supercell fixed and all atoms free. Forms were relaxed from many starts and joined by climbing-image elastic bands, in r²SCAN at 420 eV, in 128 sites with one mean-value k-point. The search then went on from its low forms and hops in 250 sites with one mean-value k-point. In all it took 99 relaxations and 71 bands in r²SCAN. r²SCAN's barrier is from single points on the deciding structures, at 520 eV with 2×2×2 k-points. Those runs were made earlier, and aren't among the times below.", "known_error": "It missed 10 loosely measured barriers of interstitials, most in nitrides, by 0.43 eV on average (at worst 1.15 too low).", "barrier_eV": 1.06}, {"method": "HSE06", "program": "dft", "how": "r²SCAN's value, plus the change from r²SCAN to HSE06 in self-consistent single points, in 128 sites at 520 eV with one mean-value k-point.", "known_error": "With its own structures it did about as well as r²SCAN on those.", "barrier_eV": 1.14}, {"method": "RPA+ on r²SCAN's orbitals", "program": "dft", "how": "r²SCAN's value, plus the change from r²SCAN to exact exchange with random-phase correlation and a local short-range correction, evaluated once on r²SCAN's orbitals. That is for the whole cell of 128 sites at 500 eV, without the cores' correlation, at the one k-point (½, ½, 0).", "known_error": "It wasn't checked on this sort of defect, and was no nearer than r²SCAN to other guests' measured barriers. Another k-point moved its change by up to 0.24 eV in a test with a small gap, and by 0.03 or less in four others.", "barrier_eV": 1.17, "each_run_with_its_scf": ["23.0 minutes on 32 vCPUs, with 24 GiB", "29.9 minutes on 32 vCPUs, with 24 GiB"]}, {"method": "RPA+ on HSE06's orbitals", "program": "dft", "how": "HSE06's value, plus the change from HSE06 to exact exchange with random-phase correlation and a local short-range correction, evaluated once on HSE06's orbitals. That is for the whole cell of 128 sites at 500 eV, without the cores' correlation, at the one k-point (½, ½, 0).", "known_error": "It wasn't checked on this sort of defect, and was no nearer than r²SCAN to other guests' measured barriers. Other k-points moved its change by up to 0.05 eV in five hops in Si and Ge.", "barrier_eV": 1.17, "each_run_with_its_scf": ["26.9 minutes on 32 vCPUs, with 38 GiB", "28.5 minutes on 32 vCPUs, with 38 GiB"]}, {"method": "CCSD(T) embedded in RPA+", "program": "dft", "how": "The value in RPA+ on HSE06's orbitals, plus the change when coupled cluster with singles, doubles and perturbative triples replaces it for 58 electrons on and around 1 Ag, 5 C and 2 Si, in the same cell and at the same k-point. It keeps about 8 to 11 virtual natural orbitals for each occupied one, with an MP2 correction for more. The rest of the crystal stays in RPA+.", "known_error": "It wasn't checked on this sort of defect, and was no nearer than r²SCAN to other guests' measured barriers. A larger region or more virtual orbitals moved it by up to 0.03 eV in five simple closed-shell hops.", "barrier_eV": 1.27, "each_run_with_its_scf_and_rpa": ["66.2 minutes on 32 vCPUs, with 42 GiB", "59.6 minutes on 32 vCPUs, with 42 GiB"]}], "warnings_in_those_runs": {"correlation_precision": "With these settings, the correlated method runs partly below double precision."}, "structures": {"about": "r²SCAN's places in the smaller cell, in Å, of the atoms near the change, at the minimum and then at the saddle, where like atoms are paired by nearness. The saddle needn't lie beside the minimum, so the arrows needn't show a single hop, and an atom's periodic image may be nearer to the guest than the place that is shown. A star marks CCSD(T)'s region.", "unit_cell_ang": [[4.356, 0.0, 0.0], [0.0, 4.356, 0.0], [0.0, 0.0, 4.356]], "supercell_ang": [[0.0, 8.713, 8.713], [8.713, 0.0, 8.713], [8.713, 8.713, 0.0]], "atoms": ["Ag* 0.00 0.00 0.00 → 1.18 0.56 0.95", "C* 1.14 -1.21 1.21 → 0.77 -1.38 1.36", "C* 1.14 1.21 -1.21 → 1.10 1.16 -1.24", "C* -1.23 1.17 1.18 → -1.17 1.07 1.13", "C* -1.23 -1.18 -1.18 → -1.11 -1.08 -1.08", "Si* 2.33 0.00 0.00 → 2.65 0.24 -0.50", "Si* -0.04 -0.01 2.36 → -0.27 -0.17 2.41", "C* 3.27 1.11 1.11 → 3.38 1.17 1.05", "Si -0.04 2.36 -0.01 → -0.08 2.27 -0.03", "Si 2.15 2.18 2.18 → 2.18 2.26 2.22", "Si -0.04 0.01 -2.36 → -0.03 -0.01 -2.20", "Si -0.04 -2.36 0.01 → -0.08 -2.23 0.03", "Si -2.38 0.00 0.00 → -2.23 -0.01 0.00", "C 1.07 1.11 3.30 → 1.02 1.07 3.32", "C 1.07 3.30 1.11 → 1.06 3.31 1.09", "Si 2.20 -2.23 2.23 → 2.11 -2.23 2.22"]}, "run_times": ["r²SCAN single point, in the DFT code, 2 runs (129 atoms): 10 to 12 s each on 16 vCPUs (AMD EPYC).", "HSE06 single point, in the DFT code, 2 runs (129 atoms): 44 to 48 s each on 16 vCPUs (AMD EPYC).", "RPA+ single point on r²SCAN's orbitals, in the DFT code, 2 runs (129 atoms): 1,382 to 1,794 s each on 32 vCPUs (AMD EPYC).", "RPA+ single point on HSE06's orbitals, in the DFT code, 2 runs (129 atoms): 1,616 to 1,713 s each on 32 vCPUs (AMD EPYC).", "CCSD(T) within RPA+ single point on HSE06's orbitals, in the DFT code, 2 runs (129 atoms): 3,576 to 3,974 s each on 32 vCPUs (AMD EPYC)."]}